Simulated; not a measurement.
{"formula": "ScPdAg2", "space_group": "Pmmn", "property": "orbital make-up of the electronic states", "method": {"name": "r²SCAN, with Löwdin's projections of the states", "program": "our DFT code", "known_error": "In our tests on 61 crystals, our DFT code and VASP agreed within 0.05 eV on a centre and 1 point on a share nine times in ten, but another choice of orbitals often changes a share by 10 to 60% of itself, and typically moves a centre by 0.1 eV, or by 0.3 for an early metal's d and 0.7 for a metal's p."}, "notes": ["Our DFT code projects the states on free atoms' orbitals, made orthogonal by Löwdin's method, and our own script averages over energy, so counts and shares are approximate.", "A shell's centre is the mean energy of the middle 80% of its filled states, over all its element's atoms, and its marks are the means around their 10% and 90% points. Its count includes its share of the bonds, so a formally empty shell has one too.", "Energies are from the Fermi level, and states are counted down to −12 eV, or −17 for Sc 3d. A shell may have gaps between its marks, so its centre is a mean and needn't be a level. Weight in a distant band can pull a mark far out, and the centre too.", "Densities of states are of both spins, and are converged to about 5%, except beside narrow peaks and in dips. Those at the Fermi level are averaged over about 0.1 eV, so beside a steep edge they take in its tail.", "The rest of the states lies in shells that aren't named, such as most elements' outer s, or in no orbital, as between the atoms. Most metals' empty p shells aren't projected on, so their neighbours' counts and shares take in part of that weight.", "The d shell of Sc is wide enough to take in part of the neighbours' states, so its weight in the filled states and at the Fermi level can be too high."], "values": {"filled_shells": {"Sc 3d": {"electrons_per_atom": 1.8, "centre_eV": -2.34, "lower_mark_eV": -5.6, "upper_mark_eV": -0.2}, "Pd 4d": {"electrons_per_atom": 9.4, "centre_eV": -3.11, "lower_mark_eV": -4.9, "upper_mark_eV": -2.2}, "Ag 4d": {"electrons_per_atom": 9.8, "centre_eV": -5.16, "lower_mark_eV": -6.1, "upper_mark_eV": -3.6}}, "states_at_the_fermi_level_per_eV_per_atom": 0.42, "mean_states_per_eV_per_atom_in_ranges_from_the_fermi_level": {"−1.5 to 0 eV": 0.36, "−0.3 to 0 eV": 0.43, "0 to 0.3 eV": 0.4, "0 to 1.5 eV": 0.46}, "shares_at_the_fermi_level_percent": {"Sc 3d": 49, "Pd 4d": 8, "Ag 4d": 3, "the rest": 39}, "states_at_the_fermi_level_per_eV_per_atom_of_its_element": {"Sc 3d": 0.82, "Pd 4d": 0.14, "Ag 4d": 0.029}}, "structure": {"origin_choice": 2, "cell": {"a": 4.811, "b": 5.487, "c": 5.218}, "sites": [["Sc", "2a", 0.25, 0.25, 0.1309], ["Pd", "2b", 0.25, 0.75, 0.1515], ["Ag", "4e", 0.25, 0.5021, 0.6462]], "relaxed_in": "r²SCAN", "starting_structure": "a calculated one from the Alexandria database"}, "ground_state": {"method": "r²SCAN", "program": "our DFT code", "energy_above_hull_meV_per_atom": 6, "magnetic_order": "none"}, "notes_on_the_results": {"notes": ["Within 1.5 eV of the Fermi level the density of states, per eV and atom and averaged over about 0.1 eV, is highest (0.62) at +1.00 eV. Within 1.5 eV of the Fermi level it is lowest (0.29) at −1.25 eV."]}, "run_times": {"this_property": ["Our DFT code, r²SCAN single point with density of states (8 atoms, 392 k-points, 2,184-point k-mesh for the density of states): 24 s on 16 vCPUs (AMD EPYC)."]}}